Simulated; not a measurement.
{"formula": "Cs2NpO2S2", "space_group": "C2/m", "property": "relaxed structure and formation energy", "method": {"name": "r²SCAN+rVV10", "program": "dft", "known_error": "On compounds of Pa to Cm in our tests, with or without rVV10, it missed over 50 measured formation enthalpies by 0.07 to 0.08 eV per atom and 147 volumes by 2.2% on average."}, "notes": ["A learned potential took the relaxation's first steps, and DFT finished it. No distortion of lower symmetry was looked for, except any that an order of spins or orbitals brings, so the crystal may be unstable against one.", "The values with spin–orbit coupling rest on a further run, with no atom moved and the spins started along c. All the others leave it out. With Pa to Cm we haven't tested the coupling's effect on the formation energy against measurement, and it can differ much between functionals and between programs.", "The hull is built from a list of measured and predicted phases of these elements, in the same method. Most of those were relaxed by a learned potential and then loosely by DFT, which in a few left the potential's cell as it was.", "In our tests the cohesive energies of Th to Cm missed by up to 1 eV per atom.", "Our list of phases has no other structure of this formula, so none was compared.", "A partly filled 5f shell has several states in r²SCAN, and a calculation can end in one that is up to 0.1 eV per atom above the lowest, with another gap and another ranking of the magnetic orders.", "The moments on neptunium are the spins alone, without the orbital moment, which opposes the spin and is usually as large or larger. The real moments on neptunium, and their order, may be quite different, or they may vanish.", "Neptunium has no stable isotope, so this crystal is radioactive.", "With spin–orbit coupling a gap in r²SCAN+rVV10 is usually too narrow, so it needn't be nearer the real one than the gap without.", "r²SCAN+rVV10 can choose the wrong magnetic order, or give one to a crystal that really has none."], "structure": {"cell": {"a": 13.367, "b": 4.102, "c": 7.796, "beta": 118.85}, "sites": [["Cs", "4i", 0.1753, 0, 0.6882], ["Np", "2a", 0, 0, 0], ["O", "4i", 0.1487, 0, 0.0609], ["S", "4i", 0.4599, 0, 0.7472]], "relaxed_in": "r²SCAN+rVV10", "before_relaxation": {"source": "a calculated one from the Alexandria database", "space_group": "C2/m", "cell": {"a": 13.812, "b": 4.148, "c": 7.943, "beta": 119.6}, "sites": [["Cs", "4i", 0.1767, 0, 0.6916], ["Np", "2a", 0, 0, 0], ["O", "4i", 0.147, 0, 0.0596], ["S", "4i", 0.4578, 0, 0.7506]]}}, "values": {"formation_energy_eV_per_atom": -2.204, "energy_above_hull_meV_per_atom": 47, "cohesive_energy_eV_per_atom": 4.82, "band_gap_eV": 1.25, "gap_is_direct": true, "least_direct_gap_eV": 1.25, "density_g_per_cm3": 5.31, "volume_Å3_per_atom": 26.75, "magnetic_order": "antiferromagnetic", "kind_of_order_is_decided_in_this_method": true, "net_moment_μB_per_formula_unit": 0.0, "formation_energy_with_spin_orbit_eV_per_atom": -2.225, "band_gap_with_spin_orbit_eV": 0.88, "dimensions_of_bonding": 3, "is_polar": false, "nearest_neighbours_Å": {"Np–O": 1.81, "Np–S": 2.71, "Cs–O": 3.02}, "neighbours": {"Cs": "3 O (2 at 3.02 and 1 at 3.09 Å) and 5 S (1 at 3.61, 2 at 3.62 and 2 at 3.74 Å)", "Np": "2 O at 1.81 Å (180° apart) and 4 S at 2.71 Å [NpO₂S₄ octahedron, uneven bonds, angles 82 to 98°]", "O": "1 Np at 1.81 Å and 3 Cs (2 at 3.02 and 1 at 3.09 Å)", "S": "2 Np at 2.71 Å (98° apart) and 5 Cs (1 at 3.61, 2 at 3.62 and 2 at 3.74 Å)"}, "lowest_mixture_of_other_formulas": [{"formula": "Cs2S2", "space_group": "Pbam", "share_of_atoms": 0.571, "formation_energy_eV_per_atom": -1.16, "structure_is_by_analogy": true}, {"formula": "NpO2", "space_group": "Fm-3m", "share_of_atoms": 0.429, "formation_energy_eV_per_atom": -3.705, "structure_is_from": "the Materials Project"}], "energy_above_that_mixture_meV_per_atom": 47}, "notes_on_the_results": {"notes": ["Through its 2 O and 4 S, Np shares edges with 2 Np. That count leaves out Cs.", "The formation energy is relative to bcc Cs, α-Np, O₂ molecules and orthorhombic S₈.", "The Cs₂S₂ in the mixture lies 13 meV per atom below a measured form, which is in space group Immm (COD 1529661).", "Its gap is called direct or indirect in the zone of the magnetic cell, which is twice as large as the crystal's primitive cell and folds its bands. r²SCAN puts the filled 5f levels of neptunium too high and the empty ones too low, so the real gap may be much wider than r²SCAN's."]}, "run_times": {"relaxation_and_ground_state": ["The learned potential PET-OMat, first guess at the structure, which DFT may not use (7 atoms): 8 s on 4 vCPUs (Intel Xeon).", "r²SCAN+rVV10 single point, 7 runs: from 12 s (7 atoms, 48 k-points, light settings) to 34 s (7 atoms, 48 k-points, spin-polarised) on 4 vCPUs (AMD EPYC), summing to 2.2 min.", "r²SCAN+rVV10 single point, 11 runs (spin-polarised): from 12 s (14 atoms, 36 k-points, light settings) to 1.7 min (14 atoms, 144 k-points) on 16 vCPUs, summing to 4.6 min.", "r²SCAN+rVV10 relaxation (7 atoms, 108 k-points, spin-polarised, 7 steps): 67 s on 16 vCPUs (AMD EPYC).", "r²SCAN+rVV10 single point with band energies, 3 runs (14 atoms, spin-polarised): from 44 s (18 k-points, bands at 13 k-points) to 87 s (144 k-points, bands at 126 k-points) on 16 vCPUs (AMD EPYC), summing to 3.3 min.", "r²SCAN+rVV10+SOC single point with band energies, 2 runs (14 atoms, 18 k-points): 99 s (bands at 13 k-points) and 11 min (with a search for the band edges over many further k-points) on 16 vCPUs (AMD EPYC).", "Together these used 5.9 vCPU-hours."]}}